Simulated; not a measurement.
{"formula": "Mg3HgSe4", "space_group": "P-43m", "property": "point defect", "of": {"defect": "Li on Hg's site"}, "method": {"name": "r²SCAN+rVV10 supercell at one k-point, searched from several starting structures in PBEsol, corrected for its size, and set against HSE06's band edges", "program": "VASP 6.6.1, with our DFT code for the band edges and the permittivity, and pydefect 0.10.1 for the correction", "known_error": "Twenty-four acceptors' levels were 0.26 eV from measured ones on average, and mostly too deep, and localised holes were up to 0.8 eV too deep; formation energies were 0.5 eV off for Schottky and Frenkel pairs, nearly all in halides, and a like calculation of neutral oxygen vacancies was 0.8 eV off."}, "notes": ["Charges from +1 to −1 were calculated, in a supercell of 48 atoms whose images lie 10.4 Å apart. There, at one mean-value k-point, away from Γ, VASP relaxed ten defect structures with PBEsol, and then, with r²SCAN+rVV10, the best at each charge that the defect held. A relaxation stops, often at its first step in the second functional, once it is predicted to gain under 4 meV more in the first or 8 meV in the second, and that gain is counted. One that runs out of steps may have up to 50 meV left. The size correction (after Kumagai and Oba) uses a static permittivity of 9.2.", "Only the nearest neighbours are listed, so longer bonds may be left out.", "The remaining notes are on the crystal's structure and ground state.", "The gap in r²SCAN+rVV10 is typically 20 to 30% too narrow, by our tests.", "With spin–orbit coupling a gap in r²SCAN+rVV10 is usually too narrow, so it needn't be nearer the real one than the gap without."], "caution": "Some of these results are doubtful; see the notes after them.", "values": {"host_band_gap_eV": 2.33, "stable_charges": [0, -1], "further_charges_may_be_stable": true, "transition_levels": [{"charges": "0/-1", "above_valence_band_eV": 0.63, "below_conduction_band_eV": 1.7, "kind": "hole localised at the defect"}], "formation_energy_with_fermi_level_at_valence_band_top_eV": {"+1": 1.27, "0": 1.01, "-1": 1.64}, "formation_energy_with_fermi_level_in_mid_gap_eV": 0.47, "growth_for_these_energies": {"favours_the_defect": "most", "chemical_potentials_from_elements_at_0_K_eV": {"Li": -2.1, "Hg": -0.44}, "in_equilibrium_with": ["the phases into which the crystal would decompose, in its place", "solid HgSe from the Materials Project", "solid MgSe from the Materials Project", "solid Li₂Se from the Materials Project", "solid MgSe₂ from the Materials Project"]}, "unpaired_electrons": {"0": 1, "-1": 0}, "capture_of_a_carrier": {"charge_before": 0, "captures": "electron", "zero_phonon_line_eV": 1.7, "relaxation_energy_eV": 0.66, "mean_phonon_energy_meV": 26, "huang_rhys_factor": 25.8, "classical_barrier_to_nonradiative_capture_eV": 0.41, "emission_peak_if_radiative_eV": 1.04, "emission_width_at_300_K_eV": 0.45}}, "structure": {"cell": {"a": 5.979}, "sites": [["Mg", "3c", 0, 0.5, 0.5], ["Hg", "1a", 0, 0, 0], ["Se", "4e", 0.2575, 0.2575, 0.2575]], "relaxed_in": "r²SCAN+rVV10", "starting_structure": "a calculated one, made by putting other elements into a structure from the Materials Project or the Crystallography Open Database and relaxing it with the learned potential PET-OMat"}, "ground_state": {"method": "r²SCAN+rVV10", "program": "our DFT code", "energy_above_hull_meV_per_atom": 31, "magnetic_order": "none"}, "notes_on_the_results": {"notes": ["Aligned by the mean electrostatic potential, HSE06's valence-band top lies 0.31 eV below r²SCAN+rVV10's, and its conduction-band bottom 0.19 eV above r²SCAN+rVV10's, whose gap is 1.83 eV with the supercell's settings. These values leave out spin–orbit coupling, which narrows the ground state's gap by 0.12 eV. Unless it is said below, a deep level stays put while those edges move, so its depth changes by that edge's shift.", "At the level (0/−1) the hole is localised on a single Se (one with 1 Li and 3 Mg neighbours). Its energy is taken from the orbital that it empties, in the distorted cell with that orbital filled, since r²SCAN would spread it out, and moves with the valence-band top from r²SCAN to HSE06. It isn't known whether the defect can turn positive, since no starting structure put a second hole into the first one's distortion.", "At a charge of −1, it has 4 Se at 2.55 Å, where Hg had 4 Se at 2.67 Å. At a charge of 0 the defect has the localised hole. 70% of its orbital is on one Se. The Se's 3 bonds to Mg, of 2.53 Å, lengthen by 0.09 Å, and its bond to Li, of 2.55 Å, lengthens by 0.65 Å. The Se moves 0.40 Å relative to those neighbours.", "At a charge of +1 it or the atoms near it can rearrange, but the best such structure that was found misses being stable by 0.25 eV where it comes nearest: it has 4 Se at 2.42 to 2.60 Å, where Hg had 4 Se at 2.67 Å, and lies 0.5 Å off the site, and 2 Se atoms have moved 1.0 Å off their sites, and two Se have formed a bond of 2.42 Å.", "These energies put the crystal 31 meV per atom above its competing phases of other formulas, so it is taken as level with them, which narrows the chemical potentials' range or fixes them.", "At a charge of 0 the defect can capture an electron from the conduction-band bottom, which frees 1.70 eV. The atoms then move, by 4.3 amu^½ Å in mass-weighted distance, and give 0.66 eV to phonons, so the emission peaks at 1.04 eV. Of that relaxation, 0.14 eV is the correction for the cell's size, mostly for the ions' polarisation beyond it. The motion and its forces are only those within the cell. By the forces that set off that motion, the phonons' mean energy is 26 meV, and so the Huang–Rhys factor is 26. That makes the band 0.31 eV wide at half its height in the cold, and 0.45 eV at 300 K. The two states' parabolas cross 0.41 eV up, which is the classical barrier to capture without light. Any error in HSE06's gap passes into these energies. Stiff modes rule the phonons' mean energy, so the Huang–Rhys factor is a lower bound. In our tests in GaN, this method's emission peaks were 0.15 to 0.9 eV too low.", "With the Fermi level less than 0.69 eV below the conduction-band bottom its energy is below zero, so it would form until it had pushed the Fermi level back.", "Another form of this crystal is 1 meV per atom lower, so this one may be unstable to a distortion that this supercell can't hold."]}, "run_times": {"this_property": ["Our DFT code, r²SCAN single point, 2 runs (8 atoms): 7 s (54 k-points) and 8 s (256 k-points) on 4 vCPUs.", "Our DFT code, r²SCAN single point with band energies, 2 runs (8 atoms, 54 k-points): 6 s (bands at 2 k-points) and 9 s (bands at 19 k-points) on 4 vCPUs.", "Our DFT code, HSE06 single point (8 atoms, 54 k-points): 16 s on 16 vCPUs (AMD EPYC).", "Our DFT code, r²SCAN single point with band energies (8 atoms, 5×5×5 k-mesh, bands at 4 k-points): 8 s on 4 vCPUs (Intel Xeon 6975P-C).", "Our DFT code, r²SCAN DFPT Γ-point phonons, permittivity and Born charges with their ground state (8 atoms, 5×5×5 k-mesh, further k-points of its own for the field's response): 93 s on 4 vCPUs (Intel Xeon 6975P-C).", "pydefect, finite-size charge corrections, 13 runs: 2 to 3 s each on 4 vCPUs (AMD EPYC), summing to 34 s.", "Its runs, timed or not, include those on the perfect crystal, and any on an element, but not those behind its hull of competing phases."]}}